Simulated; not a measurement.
{"material": "amorphous SiO₂/largely crystalline HfO₂ with an oxide layer of 75% Sn and 25% Na", "family": "dipole layers between amorphous silica and largely crystalline hafnia", "design": {"dopant": "Na", "codopant": "Sn", "share": 75}, "added_cations_1e14_per_cm2": {"Na": 1.81, "Sn": 5.44}, "method": "Learned potentials made this structure. NEP89 quenched the two films, and PET-MAD relaxed them, and then, with every mass set to 25 u, melted the middle of the stack at 5000 K, held it at 3200 K for 4.5 ps, cooled it to 1400 K in 9 ps and then to 100 K, and relaxed it. r²SCAN at 500 eV (PAW, Γ point, dipole correction) then relaxed it for up to 12 steps, towards 0.12 eV/Å. Atoms tagged 0 stayed where the potentials put them, and those tagged 2 moved as one body. The undoped stacks' and crystalline oxides' values were calculated beforehand in the DFT code, with the same PAW files. A threshold shift is the vacuum step of a blank, which is the same stack with a layer of HfO₂, less this stack's.", "check_against_measurements": "This method missed its check: for six elements, differences between mean shifts were 0.32 V off, where 0.25 was allowed and predicting no change gives 0.44. That supports a large change's direction, and not its size. The other quantities are unchecked. No measured shift was compared for Na. No measured shift was compared for Sn.", "limits": "There is no silicon channel, gate metal or fixed charge, and the layer was put at the interface by hand. The potentials have no explicit long-range electrostatics. PET-MAD's energies favour large dipoles more than r²SCAN's do, so it probably exaggerates differences between layers. The slab's free faces can set its gap. The melt's height is fixed by an assumed volume for each oxide, which the added thickness mostly repeats.", "note": "This is one small glass. Its step scatters from glass to glass by 0.6 to 1.2 V, depending on the layer, so only the mean of many is a prediction. A state's shares are as the DFT code divides it among the atoms, and another division would give other shares.", "zero_of_the_shifts": "The blank only adds HfO₂ to HfO₂, which should shift nothing, yet its vacuum step lies 0.26 ± 0.05 V from that of the stack with no layer, for an unknown cause. So the zero of these shifts is unsure by about that much, and those from the blank were mostly more negative than the measured ones.", "threshold_shift_of_all_cells_V": {"mean": -0.454, "standard_error": 0.077, "cells": 123, "mean_from_the_stack_with_no_layer": -0.196}, "r2SCAN": {"vacuum_step_hafnia_less_silica_eV": -1.61, "slab_gap_eV": 1.981, "highest_filled_state_shares": {"O": 0.93, "Si": 0.05, "Hf": 0.0, "Sn": 0.0, "Na": 0.01}, "lowest_empty_state_shares": {"O": 0.57, "Si": 0.02, "Hf": 0.12, "Sn": 0.29, "Na": 0.0}, "threshold_shift_V": 0.192, "largest_force_left_eV_per_angstrom": 0.087, "dopants": {"Na": {"effective_coordination_number": 4.29, "oxygen_bond_angstrom": 2.407, "share_of_its_oxygens_on_Si": 1.0, "share_of_its_oxygens_on_Hf": 0.0}, "Sn": {"effective_coordination_number": 5.45, "oxygen_bond_angstrom": 2.058, "share_of_its_oxygens_on_Si": 0.26, "share_of_its_oxygens_on_Hf": 0.74}}, "Si_O_Si_bridges": 42, "oxygens_on_one_Si": 12, "O_O_bonds": 0}, "structure_from_the_learned_potentials": {"cell_angstrom": [10.5, 10.5, 29.0], "elements": "O O O O O O Si O O O O O Si Si O O Si O O Si O O Si Si O O O Si O Si Si O O O O O Si O O O Si O O Si Si Si O Si Si Si Si Si O O Si Si O O O O O Si O O Si O O O O O O O Hf O Hf Hf O Hf Hf Hf O Hf O O O O O O O Hf Hf O Hf Hf O O O O Hf O O O Hf O O O O Hf O O O O O Hf O O O Hf Hf Hf O Hf O O O Hf Hf O O O O O O O O O O Hf Hf O O O Hf O Sn O Na Sn Na Sn O O O O Sn O Sn O O O Sn O O O O", "tags": "110111010000111101000011111101010110011010100010111110011111100110000001211121212222122121212111212211212112111221112111122221221122122221211122111111111111111111111", "positions_angstrom": [[9.114, 2.777, 11.933], [4.226, 8.995, 12.512], [5.738, 10.232, 6.316], [4.36, 5.117, 13.309], [1.78, 5.506, 12.605], [4.352, 1.421, 10.895], [6.43, 6.566, 7.544], [10.176, 6.882, 11.854], [1.25, 0.537, 7.429], [0.655, 1.933, 5.309], [3.642, 8.702, 6.754], [6.142, 5.999, 9.066], [4.182, 5.599, 14.888], [4.871, 6.431, 10.034], [10.081, 1.275, 9.105], [6.953, 9.155, 12.107], [0.728, 7.141, 7.945], [2.226, 1.792, 9.497], [9.621, 7.134, 5.399], [8.644, 1.46, 8.284], [10.139, 5.967, 7.703], [3.02, 0.403, 5.636], [3.198, 4.844, 12.162], [8.738, 10.276, 14.889], [5.419, 5.934, 15.969], [7.761, 0.803, 11.004], [9.534, 9.285, 11.117], [0.306, 6.057, 13.107], [0.461, 9.756, 5.204], [5.692, 8.222, 12.488], [0.999, 1.764, 8.466], [3.835, 5.37, 10.74], [2.16, 6.698, 7.293], [0.732, 7.58, 9.552], [4.12, 1.884, 13.825], [4.944, 6.432, 6.83], [1.363, 0.512, 5.813], [7.937, 2.556, 9.26], [8.802, 0.173, 13.29], [7.773, 0.113, 8.057], [3.497, 0.754, 9.658], [8.379, 9.39, 5.887], [7.722, 3.323, 14.233], [7.14, 9.61, 6.944], [4.124, 10.233, 6.694], [3.674, 7.267, 7.465], [3.351, 6.964, 14.751], [10.28, 2.947, 6.294], [0.228, 8.132, 11.016], [8.256, 10.056, 11.861], [2.868, 9.554, 11.801], [7.748, 2.457, 10.917], [10.389, 2.664, 14.28], [0.056, 8.493, 7.35], [9.87, 8.713, 5.897], [3.577, 1.824, 12.315], [5.042, 8.914, 16.299], [1.523, 8.668, 11.882], [2.864, 3.257, 12.033], [6.095, 7.384, 13.804], [10.056, 9.446, 15.153], [9.252, 5.818, 6.347], [8.962, 2.128, 6.832], [5.589, 7.156, 11.272], [9.159, 3.41, 13.449], [9.746, 4.379, 5.703], [3.961, 7.389, 9.06], [6.796, 8.162, 7.608], [7.65, 5.815, 6.752], [4.055, 0.388, 8.187], [0.745, 3.134, 7.609], [3.071, 9.794, 10.211], [5.217, 6.658, 22.266], [1.726, 6.717, 16.799], [5.304, 0.515, 18.395], [8.41, 5.682, 17.99], [5.216, 2.774, 23.74], [6.898, 8.321, 19.706], [3.466, 4.07, 23.369], [3.738, 2.347, 15.755], [1.717, 2.775, 23.742], [6.968, 9.321, 23.367], [10.467, 0.292, 21.981], [6.966, 2.821, 21.785], [3.904, 2.105, 17.919], [5.219, 8.026, 23.737], [5.216, 10.467, 23.791], [3.507, 10.09, 18.25], [3.465, 2.82, 21.785], [10.478, 7.801, 16.178], [3.467, 9.321, 23.367], [8.686, 9.458, 20.098], [6.964, 4.07, 23.369], [0.08, 2.968, 19.639], [5.196, 9.5, 19.922], [8.903, 3.857, 16.675], [3.467, 0.293, 21.978], [8.778, 1.674, 20.141], [8.715, 6.657, 22.267], [10.47, 8.071, 21.781], [8.776, 1.129, 15.929], [1.466, 9.447, 19.56], [10.467, 9.318, 23.368], [1.694, 9.254, 16.541], [3.468, 5.543, 21.98], [10.256, 6.577, 18.207], [5.268, 4.207, 19.956], [1.716, 6.657, 22.265], [1.829, 1.602, 16.284], [1.63, 4.248, 20.053], [8.851, 4.187, 19.48], [8.717, 8.026, 23.738], [8.716, 10.467, 23.796], [7.049, 3.15, 19.671], [3.428, 4.727, 18.304], [0.74, 3.844, 17.769], [10.468, 2.818, 21.787], [8.677, 0.256, 18.56], [10.293, 8.152, 19.638], [3.471, 3.122, 19.636], [7.399, 9.502, 15.233], [5.218, 1.407, 22.267], [3.468, 8.07, 21.783], [1.716, 5.216, 23.792], [5.216, 5.217, 23.794], [5.175, 5.706, 18.513], [1.717, 1.407, 22.269], [8.718, 2.776, 23.742], [5.295, 1.665, 20.074], [6.968, 9.778, 18.179], [8.713, 5.216, 23.795], [6.965, 5.543, 21.98], [1.709, 6.992, 20.043], [6.97, 8.071, 21.782], [1.716, 8.025, 23.736], [6.969, 0.295, 21.979], [1.718, 10.466, 23.795], [3.38, 8.548, 19.736], [10.466, 4.071, 23.371], [3.806, 7.336, 18.215], [5.28, 6.906, 20.182], [8.545, 6.888, 20.03], [8.719, 1.408, 22.27], [10.464, 5.543, 21.981], [6.598, 7.756, 15.747], [7.205, 1.814, 18.133], [0.308, 1.183, 12.447], [7.36, 2.69, 16.131], [6.625, 5.093, 12.737], [0.037, 2.639, 16.274], [1.81, 1.684, 19.895], [3.508, 4.252, 15.551], [9.64, 4.943, 13.328], [0.387, 6.899, 14.461], [1.629, 5.607, 18.453], [6.593, 3.358, 11.433], [1.637, 0.262, 17.968], [6.728, 4.412, 17.943], [9.897, 9.207, 17.894], [6.786, 7.028, 18.075], [3.268, 8.063, 16.383], [10.392, 1.436, 18.068], [8.487, 6.919, 16.225], [2.487, 0.548, 12.408], [5.634, 1.795, 16.092]]}, "structure_after_r2SCAN": {"cell_angstrom": [10.5, 10.5, 29.0], "elements": "O O O O O O Si O O O O O Si Si O O Si O O Si O O Si Si O O O Si O Si Si O O O O O Si O O O Si O O Si Si Si O Si Si Si Si Si O O Si Si O O O O O Si O O Si O O O O O O O Hf O Hf Hf O Hf Hf Hf O Hf O O O O O O O Hf Hf O Hf Hf O O O O Hf O O O Hf O O O O Hf O O O O O Hf O O O Hf Hf Hf O Hf O O O Hf Hf O O O O O O O O O O Hf Hf O O O Hf O Sn O Na Sn Na Sn O O O O Sn O Sn O O O Sn O O O O", "tags": "110111010000111101000011111101010110011010100010111110011111100110000001211121212222122121212111212211212112111221112111122221221122122221211122111111111111111111111", "positions_angstrom": [[9.067, 2.588, 11.725], [4.208, 8.9, 12.45], [5.738, 10.232, 6.316], [4.376, 4.96, 13.068], [1.762, 5.327, 12.275], [4.398, 1.261, 10.82], [6.43, 6.566, 7.544], [10.129, 6.797, 11.733], [1.25, 0.537, 7.429], [0.655, 1.933, 5.309], [3.642, 8.702, 6.754], [6.142, 5.999, 9.066], [4.211, 5.407, 14.649], [4.822, 6.338, 9.967], [10.077, 1.286, 9.113], [6.914, 8.989, 11.925], [0.728, 7.141, 7.945], [2.202, 1.734, 9.522], [9.621, 7.134, 5.399], [8.644, 1.46, 8.284], [10.139, 5.967, 7.703], [3.02, 0.403, 5.636], [3.208, 4.665, 11.943], [8.829, 10.028, 14.638], [5.441, 5.703, 15.746], [7.65, 0.67, 10.838], [9.498, 9.199, 10.954], [0.311, 5.836, 12.847], [0.461, 9.756, 5.204], [5.659, 8.099, 12.411], [0.999, 1.764, 8.466], [3.819, 5.17, 10.508], [2.16, 6.698, 7.293], [0.787, 7.55, 9.53], [4.296, 1.702, 13.662], [4.944, 6.432, 6.83], [1.363, 0.512, 5.813], [7.876, 2.546, 9.202], [8.764, 0.036, 13.087], [7.773, 0.113, 8.057], [3.457, 0.667, 9.633], [8.379, 9.39, 5.887], [7.773, 3.107, 14.043], [7.14, 9.61, 6.944], [4.124, 10.233, 6.694], [3.674, 7.267, 7.465], [3.423, 6.797, 14.493], [10.28, 2.947, 6.294], [0.207, 8.072, 10.959], [8.188, 9.93, 11.677], [2.836, 9.457, 11.759], [7.639, 2.332, 10.826], [10.461, 2.477, 13.981], [0.056, 8.493, 7.35], [9.87, 8.713, 5.897], [3.636, 1.68, 12.216], [5.14, 8.739, 16.113], [1.468, 8.608, 11.873], [2.884, 3.082, 11.931], [6.144, 7.248, 13.688], [10.127, 9.137, 14.78], [9.252, 5.818, 6.347], [8.962, 2.128, 6.832], [5.463, 6.973, 11.28], [9.183, 3.208, 13.226], [9.746, 4.379, 5.703], [3.961, 7.389, 9.06], [6.796, 8.162, 7.608], [7.65, 5.815, 6.752], [4.055, 0.388, 8.187], [0.745, 3.134, 7.609], [2.985, 9.713, 10.162], [5.34, 6.281, 21.915], [1.837, 6.526, 16.564], [5.415, 0.165, 18.009], [8.534, 5.369, 17.665], [5.339, 2.397, 23.388], [7.005, 7.998, 19.38], [3.589, 3.693, 23.018], [3.823, 2.157, 15.533], [1.84, 2.398, 23.39], [7.091, 8.944, 23.016], [10.59, -0.086, 21.63], [7.089, 2.443, 21.434], [3.965, 1.782, 17.639], [5.342, 7.649, 23.386], [5.339, 10.089, 23.44], [3.592, 9.789, 17.97], [3.588, 2.442, 21.433], [10.578, 7.544, 15.882], [3.59, 8.943, 23.016], [8.814, 9.108, 19.783], [7.087, 3.693, 23.018], [0.174, 2.658, 19.31], [5.304, 9.151, 19.571], [9.038, 3.567, 16.404], [3.59, -0.085, 21.626], [8.904, 1.326, 19.817], [8.838, 6.279, 21.916], [10.593, 7.694, 21.43], [8.927, 0.878, 15.665], [1.552, 9.112, 19.209], [10.59, 8.941, 23.017], [1.775, 9.065, 16.216], [3.591, 5.166, 21.629], [10.374, 6.21, 17.898], [5.381, 3.866, 19.598], [1.839, 6.279, 21.914], [1.942, 1.349, 15.964], [1.739, 3.914, 19.734], [8.954, 3.844, 19.164], [8.84, 7.648, 23.387], [8.839, 10.09, 23.445], [7.148, 2.809, 19.35], [3.53, 4.417, 17.988], [0.886, 3.523, 17.445], [10.591, 2.441, 21.436], [8.804, -0.076, 18.249], [10.409, 7.808, 19.299], [3.578, 2.809, 19.326], [7.5, 9.289, 15.078], [5.341, 1.03, 21.915], [3.591, 7.692, 21.431], [1.839, 4.839, 23.441], [5.339, 4.839, 23.443], [5.276, 5.39, 18.145], [1.84, 1.029, 21.918], [8.841, 2.398, 23.391], [5.441, 1.308, 19.72], [7.1, 9.46, 17.873], [8.836, 4.839, 23.444], [7.088, 5.165, 21.628], [1.832, 6.647, 19.715], [7.093, 7.694, 21.43], [1.839, 7.648, 23.385], [7.092, -0.083, 21.628], [1.841, 10.089, 23.443], [3.474, 8.227, 19.419], [10.589, 3.693, 23.02], [3.944, 7.05, 17.903], [5.434, 6.54, 19.841], [8.635, 6.534, 19.657], [8.842, 1.031, 21.919], [10.587, 5.166, 21.63], [6.705, 7.547, 15.606], [7.355, 1.492, 17.819], [0.298, 1.047, 11.983], [7.452, 2.422, 15.902], [6.682, 5.045, 12.507], [0.136, 2.339, 15.957], [1.918, 1.336, 19.557], [3.522, 4.053, 15.285], [9.627, 4.743, 13.031], [0.499, 6.55, 14.25], [1.738, 5.282, 18.117], [6.488, 3.193, 11.403], [1.766, 0.02, 17.685], [6.841, 4.088, 17.586], [9.976, 8.86, 17.569], [6.877, 6.749, 17.709], [3.359, 7.879, 16.128], [10.507, 1.124, 17.751], [8.607, 6.653, 15.944], [2.5, 0.455, 12.362], [5.716, 1.522, 15.899]]}, "run_times": ["melt and quench of 2 cells with the learned potential PET-MAD, 64 runs (165 atoms): 2,116 to 9,102 s each on 4 vCPUs (AMD EPYC, Intel Xeon).", "r²SCAN relaxation, 128 runs (165 atoms): 138 to 1,027 s each on 16 vCPUs (AMD EPYC, Intel Xeon).", "HSE06 single point, 4 runs (165 atoms): 750 to 912 s each on 16 vCPUs (Intel Xeon)."]}